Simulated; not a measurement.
{"formula": "La3Au2Zn", "space_group": "P4/mmm", "property": "plasma frequency and Fermi velocity", "method": {"name": "r²SCAN", "program": "The DFT code and BoltzTraP2 26.3.1", "known_error": "In our tests on 28 metals, its plasma frequencies missed the measured ones by 13% in the median and were mostly too high, most of all in the magnets Fe and FeSn, at 1.7 and 2.6 times the measured."}, "notes": ["BoltzTraP2 interpolated the bands from 315 irreducible k-points. The sums over the Fermi surface are at 300 K, without spin–orbit coupling. The plasma frequency is Drude's, unscreened. All electrons are taken to have one mean free path λ, which isn't calculated. Correlations that make electrons heavier are left out."], "structure": {"cell": {"a": 3.775, "c": 11.223}, "sites": [["La", "1a", 0, 0, 0], ["La", "2g", 0, 0, 0.3357], ["Au", "2h", 0.5, 0.5, 0.1706], ["Zn", "1d", 0.5, 0.5, 0.5]], "relaxed_in": "r²SCAN", "starting_structure": "a calculated one from the Alexandria database"}, "values": {"plasma_frequency_eV": 4.34, "rms_fermi_velocity_1e5_m_per_s": 5.03, "resistivity_times_mean_free_path_1e-16_ohm_m2": 15.0, "lowest_plasma_frequency_eV": 3.7, "highest_plasma_frequency_eV": 4.63, "resistivity_times_mean_free_path_along_best_axis_1e-16_ohm_m2": 13.6, "resistivity_times_mean_free_path_along_worst_axis_1e-16_ohm_m2": 18.7}, "ground_state": {"method": "r²SCAN", "program": "dft", "energy_above_hull_meV_per_atom": 38, "magnetic_order": "none"}, "notes_on_the_results": {"notes": ["The plasma frequency is 4.63 eV in the ab plane and 3.70 along c, with a root mean square of 4.34. On their own k-mesh, these sums have 0.76 states per eV and atom at the Fermi level.", "The resistivity times λ is 13.6 × 10⁻¹⁶ Ω m² in the ab plane and 18.7 along c, with a harmonic mean of 15.0."]}, "run_times": {"this_property": ["r²SCAN single point with band energies, 2 runs (6 atoms, 288 k-points): 13 s (bands at 56 k-points) and 19 s (bands at 140 k-points) on 4 vCPUs (AMD EPYC).", "r²SCAN single point with band energies, 3 runs (6 atoms, 288 k-points): from 10 s (bands at 315 k-points) to 14 s (bands at 320 k-points) on 16 vCPUs (AMD EPYC), summing to 38 s.", "BoltzTraP2, band interpolation and Boltzmann transport, 3 runs (6 atoms, 7 bands): from 8 s (56 irreducible k-points) to 9 s (315 irreducible k-points) on 4 vCPUs (AMD EPYC), summing to 26 s.", "Together these used 14 vCPU-minutes."]}}